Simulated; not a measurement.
{"formula": "Dy2Pd2Cd", "space_group": "P4/mbm", "property": "shifts of the vibrations at Γ with pressure", "method": {"name": "harmonic modes at Γ, from force constants by perturbation theory in r²SCAN, in cells with 2% less and more volume, with the shape and atoms relaxed", "program": "Our DFT code, with our own scripts for the modes and their slopes", "known_error": "In our only test on a metal, Sb, the slope was nearly twice the measured one, while in 14 insulators without moments, half of 62 measured slopes, all under 10 cm⁻¹ per GPa, were met within 0.4."}, "notes": ["A Grüneisen parameter is −d ln ν/d ln V, and a slope is that times the frequency over the bulk modulus, both at zero pressure and 0 K.", "Under 50 cm⁻¹ neither a Grüneisen parameter nor a slope counts as a value, since a small error in the forces can change them much.", "In our tests, two codes' Grüneisen parameters differed by up to 0.15 for lines above 170 cm⁻¹, and mostly by up to 0.4 for those from 90 to 150, and none under 90 was compared. For a line near 90 cm⁻¹ that pressure softens fast, they were −5.9 and −4.4.", "In our tests on 20 non-magnetic metals in r²SCAN, 1.5 times the k-points along each axis changed the highest line's Grüneisen parameter by 3% or less in 18, and by 10 and 14% in the other two.", "The k-points can move a metal's low modes far: in our tests a denser mesh raised one by half in one metal, and made a large imaginary one real in another.", "Our tests of these vibrations against measurement had no crystal with a partly filled 4f shell in the core.", "The remaining notes are on the crystal's structure and ground state.", "Dy is calculated as trivalent, with its 4f electrons held in the core, so their moment and levels are left out. Its PAW file is pslibrary's, regenerated with an added f projector that was set by agreement with VASP."], "caution": "Some of these results are doubtful; see the notes after them.", "values": {"highest_mode_slope_cm-1_per_GPa": 4.0, "highest_mode_gruneisen_parameter": 2.3, "least_gruneisen_parameter_of_modes_from_50_cm-1": 1.3, "modes": [{"frequency_cm-1": 10, "symmetry": "A2g", "allowed_in": "neither Raman nor infrared", "gruneisen_parameter": null, "slope_cm-1_per_GPa": null, "kinetic_energy_and_motion": "Dy 59%, Pd 41%"}, {"frequency_cm-1": 54, "symmetry": "B1g", "allowed_in": "Raman", "gruneisen_parameter": 1.9, "slope_cm-1_per_GPa": 1.1, "kinetic_energy_and_motion": "Dy 55%, Pd 45%"}, {"frequency_cm-1": 70, "symmetry": "Eu", "allowed_in": "infrared", "gruneisen_parameter": 2.1, "slope_cm-1_per_GPa": 1.6, "kinetic_energy_and_motion": "Dy 47%, Cd 34%, Pd 18%"}, {"frequency_cm-1": 74, "symmetry": "A1u", "allowed_in": "neither Raman nor infrared", "gruneisen_parameter": 1.3, "slope_cm-1_per_GPa": 1.1, "kinetic_energy_and_motion": "Cd 100%"}, {"frequency_cm-1": 75, "symmetry": "A1g", "allowed_in": "Raman", "gruneisen_parameter": 1.6, "slope_cm-1_per_GPa": 1.3, "kinetic_energy_and_motion": "Dy 82%, Pd 18%"}, {"frequency_cm-1": 76, "symmetry": "Eg", "allowed_in": "Raman", "gruneisen_parameter": 1.7, "slope_cm-1_per_GPa": 1.4, "kinetic_energy_and_motion": "Dy 64%, Pd 36%"}, {"frequency_cm-1": 80, "symmetry": "B1g", "allowed_in": "Raman", "gruneisen_parameter": 2.7, "slope_cm-1_per_GPa": 2.3, "kinetic_energy_and_motion": "Pd 55%, Dy 45%"}, {"frequency_cm-1": 81, "symmetry": "A2u", "allowed_in": "infrared", "gruneisen_parameter": 1.3, "slope_cm-1_per_GPa": 1.1, "kinetic_energy_and_motion": "Cd 82%"}, {"frequency_cm-1": 84, "symmetry": "B1u", "allowed_in": "neither Raman nor infrared", "gruneisen_parameter": 2.0, "slope_cm-1_per_GPa": 1.9, "kinetic_energy_and_motion": "Dy 93%"}, {"frequency_cm-1": 86, "symmetry": "Eu", "allowed_in": "infrared", "gruneisen_parameter": 1.5, "slope_cm-1_per_GPa": 1.5, "kinetic_energy_and_motion": "Cd 47%, Pd 44%"}, {"frequency_cm-1": 91, "symmetry": "A2g", "allowed_in": "neither Raman nor infrared", "gruneisen_parameter": 3.1, "slope_cm-1_per_GPa": 3.1, "kinetic_energy_and_motion": "Pd 59%, Dy 41%"}, {"frequency_cm-1": 103, "symmetry": "B1u", "allowed_in": "neither Raman nor infrared", "gruneisen_parameter": 2.1, "slope_cm-1_per_GPa": 2.4, "kinetic_energy_and_motion": "Pd 93%"}, {"frequency_cm-1": 107, "symmetry": "Eu", "allowed_in": "infrared", "gruneisen_parameter": 2.2, "slope_cm-1_per_GPa": 2.6, "kinetic_energy_and_motion": "Cd 46%, Pd 35%, Dy 19%"}, {"frequency_cm-1": 110, "symmetry": "Eg", "allowed_in": "Raman", "gruneisen_parameter": 2.3, "slope_cm-1_per_GPa": 2.8, "kinetic_energy_and_motion": "Pd 64%, Dy 36%"}, {"frequency_cm-1": 117, "symmetry": "Eu", "allowed_in": "infrared", "gruneisen_parameter": 2.4, "slope_cm-1_per_GPa": 3.1, "kinetic_energy_and_motion": "Cd 44%, Pd 30%, Dy 26%"}, {"frequency_cm-1": 120, "symmetry": "A2u", "allowed_in": "infrared", "gruneisen_parameter": 2.7, "slope_cm-1_per_GPa": 3.5, "kinetic_energy_and_motion": "Pd 56%, Dy 43%"}, {"frequency_cm-1": 121, "symmetry": "Eu", "allowed_in": "infrared", "gruneisen_parameter": 2.6, "slope_cm-1_per_GPa": 3.5, "kinetic_energy_and_motion": "Dy 49%, Pd 40%"}, {"frequency_cm-1": 128, "symmetry": "B2g", "allowed_in": "Raman", "gruneisen_parameter": 1.8, "slope_cm-1_per_GPa": 2.6, "kinetic_energy_and_motion": "Dy 100%"}, {"frequency_cm-1": 152, "symmetry": "B2g", "allowed_in": "Raman", "gruneisen_parameter": 2.0, "slope_cm-1_per_GPa": 3.4, "kinetic_energy_and_motion": "Pd 100%"}, {"frequency_cm-1": 157, "symmetry": "A1g", "allowed_in": "Raman", "gruneisen_parameter": 2.3, "slope_cm-1_per_GPa": 4.0, "kinetic_energy_and_motion": "Pd 82%, Dy 18%"}], "bulk_modulus_GPa": 90, "percent_change_of_axes_for_1_percent_of_volume": {"a": 0.33, "c": 0.35}}, "structure": {"cell": {"a": 7.652, "c": 3.695}, "sites": [["Dy", "4g", 0.1724, 0.6724, 0], ["Pd", "4h", 0.3711, 0.8711, 0.5], ["Cd", "2b", 0, 0, 0.5]], "relaxed_in": "r²SCAN", "starting_structure": "a calculated one from the Materials Project"}, "ground_state": {"method": "r²SCAN", "program": "our DFT code", "energy_above_hull_meV_per_atom": 0, "magnetic_order_without_4f_moments": "none"}, "notes_on_the_results": {"notes": ["If it's really a metal, free electrons largely hide the infrared lines.", "The lowest frequency is too near zero to tell whether the crystal would distort, since for such a vibration a real one under 20 cm⁻¹ can't be told from an imaginary one.", "A separate calculation of its harmonic spectrum, by frozen waves, found no imaginary mode at its own wavevectors."]}, "run_times": {"this_property": ["Our DFT code, r²SCAN relaxation in a fixed cell, 5 runs (10 atoms, 400 k-points): from 9 s (1 step) to 19 s (3 steps) on 16 vCPUs (Intel Xeon), summing to 65 s.", "Our DFT code, r²SCAN DFPT Γ-point phonons with their ground state, 3 runs (10 atoms, 400 k-points): 4.5 to 12 min each on 16 vCPUs, summing to 26 min.", "Together these used 7.2 vCPU-hours."]}}